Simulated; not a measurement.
{"formula": "Mn2AlB2", "space_group": "P4/mbm", "property": "relaxed structure and formation energy", "method": {"name": "r²SCAN", "program": "dft", "known_error": "On magnetic metals in our tests, it missed measured formation enthalpies by 0.08 eV per atom and volumes by 2% on average. Its competing phases and elements may have used any of our builds. Put on one zero, their energies agreed within 0.13 meV per atom in nine of ten, but about one magnetic run in fifty ended in another state."}, "notes": ["A learned potential took the relaxation's first steps, and DFT finished it. No distortion of lower symmetry was looked for, except any that an order of spins or orbitals brings, so the crystal may be unstable against one.", "In our tests the cohesive energies of 22 transition metals missed by 0.4 eV per atom on average, and a compound carries its elements' errors in proportion.", "r²SCAN can give a metal moments that are too large, or that the real one lacks, and can choose the wrong order."], "caution": "Some of these results are doubtful; see the notes after them.", "structure": {"cell": {"a": 5.583, "c": 2.814}, "sites": [["Mn", "4g", 0.1704, 0.6704, 0], ["Al", "2b", 0, 0, 0.5], ["B", "4h", 0.3857, 0.8857, 0.5]], "relaxed_in": "r²SCAN", "before_relaxation": {"source": "a calculated one from the Alexandria database", "space_group": "P4/mbm", "cell": {"a": 5.593, "c": 2.827}, "sites": [["Mn", "4g", 0.1709, 0.6709, 0], ["Al", "2b", 0, 0, 0.5], ["B", "4h", 0.386, 0.886, 0.5]]}}, "values": {"formation_energy_eV_per_atom": -0.359, "energy_above_hull_meV_per_atom": 39, "cohesive_energy_eV_per_atom": 4.85, "band_gap_eV": 0.0, "states_at_fermi_level_per_eV_per_atom": 0.15, "unenhanced_sommerfeld_coefficient_mJ_per_K2_per_mol_of_atoms": 0.36, "density_g_per_cm3": 6.0, "volume_Å3_per_atom": 8.77, "magnetic_order": "antiferromagnetic", "kind_of_order_is_decided_in_this_method": true, "net_moment_μB_per_formula_unit": 0.0, "dimensions_of_bonding": 3, "is_polar": false, "nearest_neighbours_Å": {"B–B": 1.81, "Mn–B": 2.15, "Al–B": 2.25}, "neighbours": {"Mn": "6 B (4 at 2.15 and 2 at 2.21 Å), 4 Al at 2.50 Å and 7 Mn (1 at 2.69, 2 at 2.81 and 4 at 2.93 Å)", "Al": "4 B at 2.25 Å, 8 Mn at 2.50 Å and 2 Al at 2.81 Å", "B": "1 B at 1.81 Å, 6 Mn (4 at 2.15 and 2 at 2.21 Å) and 2 Al at 2.25 Å"}, "lowest_mixture_of_other_formulas": [{"formula": "MnB", "space_group": "Pnma", "share_of_atoms": 0.431, "formation_energy_eV_per_atom": -0.468, "structure_is_from": "the Materials Project"}, {"formula": "Mn3AlB4", "space_group": "Pmmm", "share_of_atoms": 0.369, "formation_energy_eV_per_atom": -0.385, "structure_is_by_analogy": true}, {"formula": "Mn3Al10", "space_group": "P6_3/mmc", "share_of_atoms": 0.2, "formation_energy_eV_per_atom": -0.214, "structure_is_from": "the Materials Project"}], "energy_above_that_mixture_meV_per_atom": 28}, "measured": ["Measured on Mn2AlB2 (Cmmm): band gap 0 eV (metallic, no gap).", "Measured on Mn2AlB2 (Cmmm): volume 9.35 Å³/atom (diffraction)."], "notes_on_the_results": {"notes": ["The hull is built from a list of measured and predicted phases of these elements, in the same method. Most of those were relaxed by a learned potential and then loosely by DFT, which in a few left the potential's cell as it was. Where a further search of such a phase's structure and magnetic order ended lower and lowers the hull, that result counts.", "The states at the Fermi level are averaged over about 0.1 eV. Its bands overlap so little that this average may be what gives it most of them, so they and the Sommerfeld coefficient are only rough.", "The formation energy is relative to antiferromagnetic δ-Mn (lower in r²SCAN than its usual form), fcc Al and α-rhombohedral B.", "The crystal lies 39 meV per atom above another structure of this formula, a measured one (COD 1534243) in space group Cmmm. That structure has a formation energy of −0.398 eV per atom and 9.6 Å³ per atom, and is listed with 5 atoms in its primitive cell. On its own mesh of k-points, that structure's gap is zero in r²SCAN.", "It has no gap, as the valence and conduction bands overlap, by at least 0.16 eV."]}, "run_times": {"relaxation_and_ground_state": ["The learned potential PET-OMat, first guess at the structure, which DFT may not use (10 atoms): 10 s on 4 vCPUs (AMD EPYC).", "r²SCAN single point, 14 runs (10 atoms): from 6 s (504 k-points, light settings) to 30 s (980 k-points, spin-polarised) on 4 vCPUs (AMD EPYC), summing to 3.1 min.", "r²SCAN single point, 10 runs (20 atoms, spin-polarised): from 8 s (250 k-points, light settings) to 14 s (256 k-points, light settings) on 16 vCPUs (AMD EPYC), summing to 1.8 min.", "r²SCAN relaxation, 7 runs (spin-polarised): from 9 s (10 atoms, 448 k-points, 6 steps) to 15 s (20 atoms, 200 k-points, 7 steps) on 16 vCPUs (AMD EPYC), summing to 80 s.", "r²SCAN single point, 2 runs (10 atoms, 504 k-points, spin-polarised, light settings): 3.6 to 4.2 min each on 4 vCPUs (AMD EPYC).", "r²SCAN single point with band energies, 4 runs (20 atoms, 490 k-points, spin-polarised): from 8 s (bands at 7 k-points) to 35 s (bands at 401 k-points) on 16 vCPUs (AMD EPYC), summing to 72 s.", "Together these used 1.9 vCPU-hours."]}}